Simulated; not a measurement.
{"formula": "ScMg4In5", "space_group": "P4/mmm", "property": "relaxed structure and formation energy", "method": {"name": "r²SCAN", "program": "dft", "known_error": "On alloys and other crystals with few anions or none in our tests, it missed measured formation enthalpies by 0.05 eV per atom and volumes by 1.5% on average. Its competing phases and elements may have used any of our builds. Put on one zero, their energies agreed within 0.13 meV per atom in nine of ten, but about one magnetic run in fifty ended in another state."}, "notes": ["A learned potential took the relaxation's first steps, and DFT finished it. No distortion of lower symmetry was looked for, except any that an order of spins or orbitals brings, so the crystal may be unstable against one.", "The hull is built from a list of measured and predicted phases of these elements, in the same method. Most of those were relaxed by a learned potential and then loosely by DFT, which in a few left the potential's cell as it was.", "In our tests the cohesive energies of 22 transition metals missed by 0.4 eV per atom on average, and a compound carries its elements' errors in proportion.", "The states at the Fermi level are averaged over about 0.1 eV.", "A label such as Mg1 counts that element's sites, in the structure's order.", "The formation energy is relative to hcp Sc (ferromagnetic in r²SCAN, unlike the real metal; the moments lower that metal by about 40 meV per Sc atom), hcp Mg and tetragonal In.", "Our list of phases has no other structure of this formula, so none was compared.", "r²SCAN can give a metal moments that are too large, or that the real one lacks, and can choose the wrong order."], "structure": {"cell": {"a": 3.23, "c": 21.636}, "sites": [["Sc", "1a", 0, 0, 0], ["Mg", "2g", 0, 0, 0.1981], ["Mg", "2g", 0, 0, 0.3997], ["In", "1d", 0.5, 0.5, 0.5], ["In", "2h", 0.5, 0.5, 0.0994], ["In", "2h", 0.5, 0.5, 0.2987]], "relaxed_in": "r²SCAN", "before_relaxation": {"source": "a calculated one from the Alexandria database", "space_group": "P4/mmm", "cell": {"a": 3.238, "c": 22.065}, "sites": [["Sc", "1a", 0, 0, 0], ["Mg", "2g", 0, 0, 0.1986], ["Mg", "2g", 0, 0, 0.3998], ["In", "1d", 0.5, 0.5, 0.5], ["In", "2h", 0.5, 0.5, 0.0985], ["In", "2h", 0.5, 0.5, 0.2989]]}}, "values": {"formation_energy_eV_per_atom": -0.21, "energy_above_hull_meV_per_atom": 47, "cohesive_energy_eV_per_atom": 2.5, "band_gap_eV": 0.0, "states_at_fermi_level_per_eV_per_atom": 0.39, "unenhanced_sommerfeld_coefficient_mJ_per_K2_per_mol_of_atoms": 0.91, "density_g_per_cm3": 5.27, "volume_Å3_per_atom": 22.58, "magnetic_order": "antiferromagnetic", "kind_of_order_is_decided_in_this_method": true, "net_moment_μB_per_formula_unit": 0.0, "dimensions_of_bonding": 3, "is_polar": false, "nearest_neighbours_Å": {"Mg–In": 3.13, "Sc–In": 3.14}, "neighbours": {"Sc": "8 In at 3.14 Å and 4 Sc at 3.23 Å [cuboctahedron]", "Mg1": "8 In (4 at 3.13 and 4 at 3.16 Å) and 4 Mg at 3.23 Å [cuboctahedron]", "Mg2": "8 In (4 at 3.15 and 4 at 3.16 Å) and 4 Mg at 3.23 Å [cuboctahedron]", "In1": "8 Mg at 3.15 Å and 4 In at 3.23 Å [cuboctahedron]", "In2": "4 Mg at 3.13 Å, 4 Sc at 3.14 Å and 4 In at 3.23 Å [cuboctahedron]", "In3": "8 Mg at 3.16 Å and 4 In at 3.23 Å [cuboctahedron]"}, "lowest_mixture_of_other_formulas": [{"formula": "MgIn", "space_group": "P4/mmm", "share_of_atoms": 0.6, "formation_energy_eV_per_atom": -0.136, "structure_is_from": "the Materials Project"}, {"formula": "ScMgIn2", "space_group": "P4/mmm", "share_of_atoms": 0.4, "formation_energy_eV_per_atom": -0.439, "structure_is_from": "Alexandria"}], "energy_above_that_mixture_meV_per_atom": 47}, "run_times": {"relaxation_and_ground_state": ["The learned potential PET-MAD, first guess at the structure, which DFT may not use (10 atoms): 11 s on 4 vCPUs (AMD EPYC).", "r²SCAN single point, 7 runs: from 8 s (10 atoms, 144 k-points, light settings) to 19 s (10 atoms, 256 k-points, spin-polarised, light settings) on 4 vCPUs (AMD EPYC), summing to 1.7 min.", "r²SCAN single point, 8 runs (spin-polarised): from 9 s (20 atoms, 81 k-points, light settings) to 33 s (40 atoms, 64 k-points, light settings) on 16 vCPUs (AMD EPYC), summing to 2.1 min.", "r²SCAN relaxation (10 atoms, 162 k-points, spin-polarised, 5 steps): 15 s on 16 vCPUs (AMD EPYC).", "r²SCAN single point with band energies (20 atoms, 242 k-points, bands at 86 k-points, spin-polarised): 43 s on 16 vCPUs (AMD EPYC).", "Together these used 57 vCPU-minutes."]}}